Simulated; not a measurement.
{"formula": "Sr3Pa2ZrN6", "space_group": "C2/m", "property": "relaxed structure and formation energy", "method": {"name": "r²SCAN", "program": "dft", "known_error": "On compounds of Pa to Cm in our tests, with or without rVV10, it missed over 50 measured formation enthalpies by 0.07 to 0.08 eV per atom and 147 volumes by 2.2% on average. Its competing phases and elements may have used any of our builds. Put on one zero, their energies agreed within 0.13 meV per atom in nine of ten, but about one magnetic run in fifty ended in another state."}, "notes": ["A learned potential took the relaxation's first steps, and DFT finished it. No distortion of lower symmetry was looked for, except any that an order of spins or orbitals brings, so the crystal may be unstable against one.", "The values with spin–orbit coupling rest on a further run, with no atom moved. All the others leave it out. With Pa to Cm we haven't tested the coupling's effect on the formation energy against measurement, and it can differ much between functionals and between programs.", "The hull is built from a list of measured and predicted phases of these elements, in the same method. Most of those were relaxed by a learned potential and then loosely by DFT, which in a few left the potential's cell as it was.", "In our tests the cohesive energies of 22 transition metals missed by 0.4 eV per atom on average, and a compound carries its elements' errors in proportion.", "In our tests the cohesive energies of Th to Cm missed by up to 1 eV per atom.", "The states at the Fermi level are averaged over about 0.1 eV.", "A label such as Sr1 counts that element's sites, in the structure's order.", "Our list of phases has no other structure of this formula, so none was compared.", "Few compounds of Pa have been made, so a missing competing phase is likelier than usual.", "Protactinium has no stable isotope, so this crystal is radioactive.", "DFT can miss strong correlation in the 5f bands of protactinium, so the real states at the Fermi level may be quite different."], "structure": {"cell": {"a": 6.098, "b": 10.561, "c": 6.292, "beta": 108.8}, "sites": [["Sr", "2a", 0, 0, 0], ["Sr", "4g", 0, 0.3364, 0], ["Pa", "4h", 0, 0.1669, 0.5], ["Zr", "2d", 0, 0.5, 0.5], ["N", "4i", 0.234, 0, 0.6975], ["N", "8j", 0.2313, 0.3343, 0.6971]], "relaxed_in": "r²SCAN", "before_relaxation": {"source": "a calculated one from the Alexandria database", "space_group": "C2/m", "cell": {"a": 6.128, "b": 10.616, "c": 6.316, "beta": 108.81}, "sites": [["Sr", "2a", 0, 0, 0], ["Sr", "4g", 0, 0.3366, 0], ["Pa", "4h", 0, 0.1669, 0.5], ["Zr", "2d", 0, 0.5, 0.5], ["N", "4i", 0.2319, 0, 0.6966], ["N", "8j", 0.232, 0.3334, 0.6961]]}}, "values": {"formation_energy_eV_per_atom": -1.563, "energy_above_hull_meV_per_atom": 34, "cohesive_energy_eV_per_atom": 5.94, "band_gap_eV": 0.0, "states_at_fermi_level_per_eV_per_atom": 0.55, "unenhanced_sommerfeld_coefficient_mJ_per_K2_per_mol_of_atoms": 1.29, "density_g_per_cm3": 7.79, "volume_Å3_per_atom": 15.98, "magnetic_order": "none", "formation_energy_with_spin_orbit_eV_per_atom": -1.578, "band_gap_with_spin_orbit_eV": 0.0, "states_at_fermi_level_with_spin_orbit_per_eV_per_atom": 0.55, "dimensions_of_bonding": 3, "is_polar": false, "nearest_neighbours_Å": {"Zr–N": 2.34, "Pa–N": 2.35, "Sr–N": 2.69}, "neighbours": {"Sr1": "6 N (4 at 2.71 and 2 at 2.72 Å) [SrN₆ octahedron, angles 80 to 100°]", "Sr2": "6 N (2 at 2.69, 2 at 2.71 and 2 at 2.75 Å) [SrN₆ octahedron, angles 81 to 100°]", "Pa": "6 N at 2.35 Å, 3 Zr at 3.52 Å and 3 Pa (2 at 3.52 and 1 at 3.53 Å) [PaN₆ octahedron, angles 82 to 97°]", "Zr": "6 N at 2.34 Å and 6 Pa at 3.52 Å [ZrN₆ octahedron, angles 83 to 97°]", "N1": "1 Zr at 2.34 Å, 2 Pa at 2.35 Å and 3 Sr (2 at 2.69 and 1 at 2.72 Å)", "N2": "1 Zr at 2.34 Å, 2 Pa at 2.35 Å and 3 Sr (2 at 2.71 and 1 at 2.75 Å)"}, "shortest_distances_of_other_pairs_Å": {"Sr–Sr": 3.46, "Sr–Zr": 3.59, "Sr–Pa": 3.61}, "lowest_mixture_of_other_formulas": [{"formula": "Sr2PaN3", "space_group": "Fddd", "share_of_atoms": 0.75, "formation_energy_eV_per_atom": -1.497, "structure_is_from": "Alexandria"}, {"formula": "ZrN", "space_group": "P6_3/mmc", "share_of_atoms": 0.167, "formation_energy_eV_per_atom": -1.953, "structure_is_from": "our own calculations"}, {"formula": "PaN", "space_group": "Fm-3m", "share_of_atoms": 0.083, "formation_energy_eV_per_atom": -1.785, "structure_is_from": "the Materials Project"}], "energy_above_that_mixture_meV_per_atom": 34}, "notes_on_the_results": {"notes": ["Through its 6 N, each Sr shares edges with 6 Sr, 4 Pa and 2 Zr, and corners with 4 Pa and 2 Zr. Through its 6 N, Pa shares edges with 6 Sr, 3 Pa and 3 Zr, and corners with 6 Sr. Through its 6 N, Zr shares edges with 6 Sr and 6 Pa, and corners with 6 Sr.", "The formation energy is relative to fcc Sr (ferromagnetic in r²SCAN, unlike the real metal; the moments lower that metal by about 8 meV per Sr atom), tetragonal Pa, ω-Zr (lower in r²SCAN than its usual form) and N₂ molecules.", "The ZrN in the mixture lies 16 meV per atom below a measured form, which is in space group Fm-3m (COD 1538058).", "No lower state came from starting with parallel or opposed spins."]}, "run_times": {"relaxation_and_ground_state": ["The learned potential PET-MAD, first guess at the structure, which DFT may not use (12 atoms): 12 s on 4 vCPUs (AMD EPYC).", "r²SCAN single point, 4 runs (12 atoms): from 18 s (192 k-points, light settings) to 24 s (60 k-points, spin-polarised) on 4 vCPUs (Intel Xeon), summing to 78 s.", "r²SCAN single point, 9 runs: from 5 s (12 atoms, 192 k-points, spin-polarised, light settings) to 48 s (24 atoms, 96 k-points, spin-polarised, light settings) on 16 vCPUs, summing to 2.4 min.", "r²SCAN relaxation (12 atoms, 6×6×6 k-mesh, 5 steps): 12 s on 16 vCPUs (Intel Xeon).", "r²SCAN single point with band energies (12 atoms, 252 k-points, bands at 366 k-points): 10 s on 16 vCPUs (AMD EPYC).", "r²SCAN single point with density of states (12 atoms, 96 k-points, 768-point k-mesh for the density of states): 6 s on 16 vCPUs (AMD EPYC).", "r²SCAN+SOC single point with density of states (12 atoms, 96 k-points, 768-point k-mesh for the density of states): 21 s on 16 vCPUs (AMD EPYC).", "Together these used 57 vCPU-minutes."]}}